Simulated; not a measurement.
{"material": "amorphous Si₅₉Al₃₃Li₈ oxide", "nominal_atomic_percent": {"Al": 12.15, "Li": 2.95, "O": 63.17, "Si": 21.73}, "how_its_cells_were_made": "The learned potential PET-MAD-S 1.6 cooled 6 melts of about 101 atoms (starting temperature 4200 to 4500 K) at 120 K/ps, with its pressure corrected to DFT's, to 45% of their starting temperature, and then to 300 K in a few ps. VASP, in r²SCAN+rVV10 without spin, then relaxed each glass's atoms and volume at 0 K. Springs kept the hot anions from pairing. So fast a quench leaves more disorder than a real glass has, and the composition may really crystallise or unmix.", "cell": "Number 2 of 6. One cell's values scatter about the glass's.", "atoms_in_the_cell": {"Al": 11, "Li": 3, "O": 62, "Si": 22}, "structure": {"method": "A learned potential's quench, last relaxed in r²SCAN+rVV10 by our DFT code.", "cubic_cell_side_angstrom": 11.464, "positions_angstrom": {"Al": [[7.77, 0.37, 9.58], [2.99, 8.39, 4.78], [0.57, 3.89, 4.0], [0.4, 10.04, 11.43], [2.26, 0.91, 10.45], [7.66, 6.15, 1.41], [7.61, 7.04, 9.59], [3.44, 4.24, 3.46], [1.47, 4.46, 6.41], [5.34, 1.15, 5.89], [9.63, 3.98, 5.79]], "Li": [[3.3, 10.44, 1.2], [8.9, 10.92, 0.24], [0.12, 1.61, 5.91]], "O": [[8.78, 3.97, 7.25], [11.0, 10.99, 1.15], [1.31, 2.89, 7.14], [4.77, 4.92, 4.36], [6.05, 0.32, 4.64], [9.08, 4.95, 4.25], [11.16, 9.59, 3.37], [8.85, 9.8, 1.95], [6.82, 9.96, 0.41], [1.47, 2.25, 9.75], [0.35, 0.7, 7.76], [6.1, 10.91, 9.63], [1.86, 10.05, 7.71], [3.57, 7.9, 3.26], [5.7, 4.4, 6.86], [6.79, 1.16, 2.21], [10.82, 9.72, 8.33], [6.4, 8.2, 9.93], [1.15, 7.6, 2.31], [9.06, 7.84, 9.17], [4.34, 9.37, 10.99], [4.39, 5.99, 8.49], [5.42, 0.77, 7.53], [5.04, 1.68, 0.43], [4.44, 9.87, 8.06], [7.05, 6.12, 8.27], [0.95, 11.09, 10.03], [7.66, 0.97, 11.22], [3.62, 0.47, 9.5], [9.74, 0.34, 3.37], [5.95, 4.15, 9.55], [11.38, 4.9, 2.82], [1.3, 8.14, 4.89], [2.77, 5.45, 2.46], [1.98, 9.35, 0.18], [2.7, 7.66, 9.51], [3.47, 9.89, 5.55], [3.22, 7.84, 6.92], [8.57, 3.81, 9.86], [10.59, 2.79, 8.69], [10.51, 7.15, 3.93], [2.16, 4.1, 4.74], [8.2, 1.59, 8.47], [0.06, 2.25, 3.66], [6.99, 3.5, 4.74], [9.67, 2.25, 5.33], [9.34, 6.13, 1.78], [4.37, 0.2, 2.46], [1.96, 5.69, 7.53], [3.59, 2.77, 2.48], [4.61, 2.58, 5.44], [8.85, 2.81, 2.91], [10.69, 8.97, 10.84], [7.07, 4.9, 2.47], [11.31, 4.48, 5.61], [7.07, 7.72, 1.75], [7.45, 5.83, 11.07], [6.97, 3.35, 0.42], [3.27, 7.21, 0.66], [6.39, 10.01, 2.92], [8.82, 10.47, 9.8], [2.63, 0.85, 0.69]], "Si": [[4.8, 11.33, 8.67], [10.22, 10.54, 2.49], [3.04, 8.32, 10.98], [3.23, 9.49, 7.09], [2.7, 7.0, 2.19], [10.12, 5.82, 3.11], [5.91, 0.07, 3.08], [0.6, 2.24, 8.42], [9.93, 1.9, 3.76], [7.3, 9.27, 1.82], [7.21, 4.24, 10.57], [5.51, 3.93, 5.35], [3.85, 1.52, 1.55], [9.8, 9.19, 9.52], [6.64, 1.78, 0.7], [0.31, 8.1, 3.63], [3.02, 6.72, 8.16], [5.78, 5.17, 8.26], [0.6, 10.72, 8.44], [9.0, 3.01, 8.52], [7.88, 4.0, 3.48], [5.92, 9.51, 10.62]]}}, "density": {"method": "The volume that VASP's r²SCAN+rVV10 gave after the learned potential's quench.", "known_error": "It was 4% from the measured density (root mean square) in 45 oxide glasses and dense films.", "caution": "Some of these results are doubtful; see the notes after them.", "g_per_cm3": 2.12, "notes_on_the_results": {"caution": ["In this cell, 9.4% of the volume lies over 2.2 Å from any atom, where another cell of this glass has 1%. Such holes can put the density, the conductivity and the dielectric constants far under a dense film's."]}}, "thermal_conductivity": {"method": "Calculated by the harmonic theory of Allen and Feldman, in r²SCAN+rVV10 without spin, by our plane-wave PAW DFT code. That relaxed the cell's atoms again at its volume, to 0.003 eV/Å, and found its force constants by perturbation theory, at 500 eV and Γ. They were interpolated to 4×4×4 wavevectors, with the long-ranged forces of the Born charges. A mode's diffusivity sums its couplings to the others by the heat flux, and we gave that sum's delta function a Gaussian's standard deviation of 1.5 meV, which is four spacings of the lower half of the modes. The modes have Bose–Einstein statistics, and the structure is frozen at every temperature. Anharmonicity, the long free paths of sound waves, any electrons' heat and a film's interfaces are left out.", "known_error": "It usually reads low, and it failed its check on films. For about 55 bulk oxide glasses at room temperature, it gave a median 0.8 of the measured value, and 0.65 to 1.1 for eight in ten. About a quarter of those were measured as diffusivities, which we multiplied by our own heat capacities. For 19 oxide and nitride films the median was 0.8 too, but that range was 0.5 to 1.6, and it predicted the changes between one laboratory's films no better than assuming none. In–Zn and In–Ga–Zn oxides read 0.45 to 0.75, and no oxide of Hf or Zr could be checked. Other temperatures are nearly unchecked, and the cold values can be much lower still, as Si₃N₄'s was at 100 K.", "cautions": ["Some of these results are doubtful; see the notes after them."], "at_300_k_w_per_m_k": 0.873, "along_x_y_and_z_at_300_k_w_per_m_k": [0.833, 0.87, 0.916], "by_temperature_w_per_m_k": {"100 K": 0.435, "150 K": 0.605, "200 K": 0.723, "250 K": 0.809, "300 K": 0.873, "400 K": 0.96, "500 K": 1.01, "600 K": 1.05}, "notes_on_the_results": {"cautions": ["In this cell, some interpolated modes away from Γ are imaginary, and are left out."]}}, "dielectric_response": {"method": "Perturbation theory in r²SCAN+rVV10 by our DFT code, on a shifted 2×2×2 mesh, with the ions' part from the harmonic modes at Γ. One soft mode can dominate that part in a cell.", "known_error": "These weren't themselves checked against measurements. In 356 oxide cells both constants were a median 2% above those of a method in VASP, whose static constant erred by about 25% against measured oxides. That one was 1.6 to 1.8 times too high for five of nine films with much La or Zr, and only 0.4 to 0.6 of the four highest measured constants, those of Nb₂O₅, SrTa₂O₆, LaLuO₃ and a bismuth borate.", "electronic_dielectric_constant": 2.13, "static_dielectric_constant": 4.41, "mean_born_charges_e": {"Al": 2.58, "Li": 1.02, "O": -1.6, "Si": 3.09}}, "run_times": ["r²SCAN+rVV10 relaxation, perturbation theory with a field and Allen–Feldman sums in our DFT code (98 atoms): 438 s on 16 vCPUs (AMD EPYC)."]}